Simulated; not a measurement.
{"formula": "Zr4InC2Sb", "space_group": "P-6m2", "property": "Bader charges", "method": {"name": "r²SCAN, with Bader's analysis of the density", "program": "our DFT code", "known_error": "In our tests on over 100 crystals, our DFT code's and VASP's mean charges of an element differed by 0.01 e in the median, and by about 0.3 e at most, in perchlorates, where our DFT code's match a calculation with all the electrons."}, "notes": ["A Bader charge is not an oxidation state: in a salt it's usually smaller, and in an alloy it also counts how the atoms share the space.", "Our own script averages the atoms' charges, and gives any maximum of the density on a bond between two like atoms of a non-metal or metalloid to those atoms.", "Electrons between the atoms, as in an electride, count as an atom's unless the density has a maximum there.", "The values leave out spin–orbit coupling."], "structure": {"cell": {"a": 3.4, "c": 14.556}, "sites": [["Zr", "2g", 0, 0, 0.341], ["Zr", "2h", "1/3", "2/3", 0.1719], ["In", "1a", 0, 0, 0], ["C", "2i", "2/3", "1/3", 0.2558], ["Sb", "1d", "1/3", "2/3", 0.5]], "relaxed_in": "r²SCAN", "starting_structure": "a calculated one from the Open Quantum Materials Database"}, "values": {"mean_charges_e": {"Zr": 1.62, "In": -0.96, "C": -2.23, "Sb": -1.05}, "mean_basin_volumes_Å3": {"Zr": 14.3, "In": 29.8, "C": 15.2, "Sb": 28.4}}, "ground_state": {"method": "r²SCAN", "program": "our DFT code", "energy_above_hull_meV_per_atom": 28, "magnetic_order": "none"}, "run_times": {"this_property": ["Our DFT code, r²SCAN single point with Bader charges (8 atoms, 900 k-points): 21 s on 4 vCPUs (AMD EPYC)."]}}